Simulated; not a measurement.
{"formula": "LaY3N4", "space_group": "P2/c", "property": "electronic permittivity and Born charges", "method": {"name": "HSE06 perturbation theory, with the ions held, on the structure from r²SCAN", "program": "dft", "known_error": "In our tests of HSE06 on 19 crystals without moments, the electronic permittivity was typically 2% from the measured one, and at worst 35% too low."}, "notes": ["The indices and the reflectance, at normal incidence, hold well below the gap and above the vibrations, and the polarisability is by Clausius and Mossotti's relation. A single permittivity is a mean over directions, and the single index and the reflectance follow from the mean electronic permittivity. The principal indices are listed lowest first, and the birefringence is their spread.", "Tensors have x along a and y in the plane of a and b, and a Born tensor is that of the atom at its site's listed position, with a row for each direction of the field. An element's sites are numbered in the structure's order."], "caution": "Some of these results are doubtful; see the notes after them.", "values": {"electronic_permittivity": 8.33, "refractive_index": 2.89, "principal_refractive_indices": [2.879, 2.887, 2.892], "birefringence": 0.013, "reflectance_below_the_gap": 0.236, "electronic_polarisability_Å3_per_formula_unit": 21.2, "electronic_permittivity_tensor": [[8.33, 0, 0.04], [0, 8.33, 0], [0.04, 0, 8.33]], "born_charges_e": [{"site": "La", "mean": 4.92, "tensor": [[4.96, 0, 0.01], [0, 4.95, 0], [0.01, 0, 4.84]]}, {"site": "Y1", "mean": 4.02, "tensor": [[4.11, 0, 0.09], [0, 3.9, 0], [0.1, 0, 4.04]]}, {"site": "Y2", "mean": 4.11, "tensor": [[4.06, 0, 0.04], [0, 4.09, 0], [0.02, 0, 4.19]]}, {"site": "Y3", "mean": 4.05, "tensor": [[4.01, 0, -0.1], [0, 4.13, 0], [-0.11, 0, 4.01]]}, {"site": "N1", "mean": -4.19, "tensor": [[-4.16, 0.01, -0.05], [0.01, -4.21, 0], [-0.04, 0.01, -4.19]]}, {"site": "N2", "mean": -4.36, "tensor": [[-4.41, -0.03, 0.04], [-0.04, -4.33, -0.01], [0.03, -0.03, -4.35]]}]}, "structure": {"cell": {"a": 6.129, "b": 7.083, "c": 6.119, "beta": 109.52}, "sites": [["La", "2e", 0, 0.1265, 0.25], ["Y", "2e", 0, 0.6212, 0.25], ["Y", "2f", 0.5, 0.3769, 0.25], ["Y", "2f", 0.5, 0.8692, 0.25], ["N", "4g", 0.2522, 0.3808, 0.5077], ["N", "4g", 0.2628, 0.1343, 0.9966]], "relaxed_in": "r²SCAN", "starting_structure": "a calculated one from the Alexandria database"}, "ground_state": {"method": "r²SCAN", "program": "dft", "energy_above_hull_meV_per_atom": 44, "magnetic_order": "none"}, "notes_on_the_results": {"notes": ["Where the gap without exact exchange is narrow or closed, as it is here, HSE06's electronic permittivity can be far off.", "The structure's stability wasn't tested in HSE06. In r²SCAN a vibration at Γ is imaginary, at 56i cm⁻¹.", "The remaining notes are on the crystal's structure and ground state.", "At its size, the gap in r²SCAN is typically 20 to 40% too narrow, by our tests, and can be under half the real one."]}, "run_times": {"this_property": ["HSE06 single point (16 atoms, 36 k-points): 16 s on 16 vCPUs (Intel Xeon).", "HSE06 DFPT permittivity and Born charges with their ground state (16 atoms, 36 k-points, 640-point k-mesh for the field's response in a reduced basis, 2×2×2 k-mesh for the exact exchange in that response): 28 min on 32 vCPUs (Intel Xeon).", "Together these used 15 vCPU-hours."]}}